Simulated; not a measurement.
{"material": "Cmcm CrB(010) on Fm-3m TiN(100)", "family": "joints between two conductors", "design": {"substrate": "TiN", "film": "CrB", "fit": 1}, "method": "One abrupt interface between two stoichiometric slabs in vacuum, at 0 K, with the film strained to the substrate. Each crystal was relaxed beforehand in r²SCAN+rVV10 in VASP. The learned potential PET-MAD ranked its faces and endings, and with D3 chose the arrangement, and but for a ferromagnet set the film's thinning and inner displacements and each slab's far face, which DFT holds as they are. r²SCAN+rVV10 in our DFT code (PAW, 480 eV, dipole correction) relaxed up to 6 Å on each side of the interface, and the same atoms of each slab alone, for up to three pairs of endings. The values are those of the pair with the highest work of separation less what its two cuts cost in the potential.", "check_against_measurements": {"summary": "The works were compared with published values for 30 pairs. The 6 pairs of solid elements, whose values rest on estimated surface energies, were 0.27 J/m² off (root mean square), but the 24 of a metal on a carbide, nitride or boride, mostly measured as liquid drops and then raised by 28% (the median by which the solid metals' calculated surface energies exceed their liquids' measured surface tensions), were 1.3 J/m² too high on average, and their differences hardly beat predicting none (1.15 against 1.26 J/m²). The work functions of 41 faces, nearly all of elements, were 0.31 eV off, and 0.11 eV too low on average. Works between other compounds, and the distance, are unchecked. About a fifth of the library was added after this comparison: most of its magnets, ordered alloys and semimetals, every crystal of over 24 atoms, and those with Pr, Nd or a noble gas.", "properties": {"work of separation": {"bar": "missed, with an error in a change of 1.18 J/m², against a bar of 0.45 and 1.44 for predicting no change", "least_change_taken_as_resolved": "1.45 J/m²"}, "contact potential": {"bar": "missed, with an error in a change of 0.41 eV, against a bar of 0.30 and 0.82 for predicting no change", "least_change_taken_as_resolved": "0.45 eV"}}}, "warnings": ["Nothing tests whether the two crystals would react, or whether this interface could be grown. Other faces, endings or oxygen contents can give very different values."], "substrate": {"formula": "TiN", "space_group": "Fm-3m", "lattice_lengths_A": [4.233, 4.233, 4.233], "face": "(100)", "cells_in_the_ending": 1, "outer_planes_before_relaxing": "TiN, TiN at 2.1 Å", "bare_work_function_eV": 2.81}, "film": {"formula": "CrB", "space_group": "Cmcm", "lattice_lengths_A": [2.905, 7.79, 2.899], "face": "(010)", "cells_in_the_ending": 1, "outer_planes_before_relaxing": "Cr, B at 0.6 Å, B at 1.6 Å, Cr at 2.3 Å", "bare_work_function_eV": 4.07}, "fit": "1 cell of CrB(010) on 1 of TiN(100), with [100] along [011], in 9.0 Å² and 24 atoms; the film is strained by +3.2% and +3.0% in the plane and −1.2% along its normal", "values": {"work_of_separation_J_per_m2": 5.64, "shortest_distance_across_A": 1.95, "contact_potential_eV": 1.25}, "standard_errors": {}, "definitions": {"work_of_separation_J_per_m2": "The energy to part the interface into two relaxed slabs, with the film still strained.", "shortest_distance_across_A": "The shortest distance between an atom of the substrate and one of the film.", "contact_potential_eV": "The film's work function less the substrate's, on the bare faces that join."}, "search": ["the learned potential PET-MAD, with D3's dispersion, relaxed 32 placings of 2 pairs of endings, and has a work of separation of 5.80 J/m² for this one", "TiN ends, before relaxing and in one cell of its face, in TiN, TiN at 2.1 Å", "CrB ends, before relaxing and in one cell of its face, in Cr, B at 0.6 Å, B at 1.6 Å, Cr at 2.3 Å"], "other_endings": [], "bonding": "shortest distance across 1.95 Å (Cr–N, the film's atom first); contacts within 1.17 times their covalent radii and 0.7 Å of both atoms' shortest: Cr–N 11.2 per nm² at 1.95 Å, B–Ti 11.2 per nm² at 2.42 Å", "structure": {"cell_A": [[2.993, 0.0, 0.0], [0.0, 2.993, 0.0], [0.0, 0.0, 35.84]], "symbols": "Ti N Ti N Ti N Ti N Ti N Ti N Cr B B Cr Cr B B Cr Cr B B Cr", "substrate_atoms": 12, "positions_from_the_learned_potential_A": [[1.5, 1.49, 7.0], [0.0, 2.99, 6.82], [2.99, 2.99, 9.0], [1.5, 1.49, 8.98], [1.49, 1.5, 11.08], [2.99, 2.99, 11.11], [2.99, 0.0, 13.21], [1.5, 1.5, 13.2], [1.49, 1.5, 15.3], [2.99, 2.99, 15.33], [2.99, 0.0, 17.47], [1.5, 1.5, 17.36], [1.5, 0.0, 29.02], [0.0, 1.5, 28.62], [0.0, 0.0, 27.54], [1.5, 1.5, 26.93], [0.0, 0.0, 25.32], [1.5, 1.5, 24.72], [1.5, 0.0, 23.71], [0.0, 1.5, 23.11], [1.5, 0.0, 21.49], [0.0, 1.5, 20.91], [0.0, 0.0, 19.89], [1.5, 1.5, 19.31]], "relaxed_positions_A": [[1.5, 1.49, 7.0], [0.0, 2.99, 6.82], [2.99, 2.99, 9.0], [1.5, 1.49, 8.98], [1.49, 1.5, 11.08], [2.99, 2.99, 11.11], [2.99, -0.0, 13.2], [1.5, 1.5, 13.2], [1.5, 1.5, 15.29], [2.99, 2.99, 15.35], [2.99, -0.0, 17.49], [1.5, 1.5, 17.39], [1.5, 0.0, 29.07], [0.0, 1.5, 28.66], [-0.0, 0.0, 27.58], [1.5, 1.5, 26.98], [0.0, 0.0, 25.36], [1.5, 1.5, 24.76], [1.5, -0.0, 23.76], [-0.0, 1.5, 23.15], [1.5, 0.0, 21.53], [-0.0, 1.5, 20.91], [-0.0, 0.0, 19.91], [1.5, 1.5, 19.34]], "largest_force_eV_per_A": 0.012}, "run_times": ["structure search with the learned potential PET-MAD and D3 (24 atoms): 74 s on 16 vCPUs (AMD EPYC).", "r²SCAN+rVV10 relaxation of a slab in our DFT code, 3 runs (12 to 24 atoms): 24 to 38 s each on 16 vCPUs (AMD EPYC).", "r²SCAN+rVV10 single point of a slab in our DFT code, 3 runs (12 to 24 atoms): 7 to 28 s each on 16 vCPUs (AMD EPYC)."]}